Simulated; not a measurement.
{"formula": "InSe", "space_group": "P6_3/mmc", "property": "point defect", "of": {"defect": "Se vacancy"}, "method": {"name": "DD-RSH-CAM supercell at one k-point, with the atoms held where r²SCAN+rVV10 left them after a search in PBEsol, and corrected for its size", "program": "VASP 6.6.1, with our DFT code for the band gap and the permittivities, and pydefect 0.10.1 for the correction", "known_error": "Seven anion vacancies' levels were 0.2 eV from measured ones on average."}, "notes": ["Charges from +2 to −2 were calculated, in a supercell of 56 atoms whose images lie 10.6 Å apart. There, at one mean-value k-point, away from Γ, VASP relaxed 15 defect structures with PBEsol, and then, with r²SCAN+rVV10, the best at each charge that the defect held. A relaxation stops, often at its first step in the second functional, once it is predicted to gain under 4 meV more in the first or 8 meV in the second, and that gain is counted. One that runs out of steps may have up to 50 meV left. The size correction (after Kumagai and Oba) uses a static permittivity of 7.4 to 10.5 by axis."], "caution": "Some of these results are doubtful; see the notes after them.", "values": {"stable_charges": null, "transition_levels": null}, "structure": {"cell": {"a": 4.017, "c": 16.931}, "sites": [["In", "4f", "1/3", "2/3", 0.1677], ["Se", "4f", "1/3", "2/3", 0.5928]], "relaxed_in": "r²SCAN+rVV10", "starting_structure": "a calculated one from the Materials Project"}, "ground_state": {"method": "r²SCAN+rVV10", "program": "our DFT code", "energy_above_hull_meV_per_atom": 0, "magnetic_order": "none"}, "notes_on_the_results": {"notes": ["VASP then ran DD-RSH-CAM on five of the defect's structures and on the perfect cell, with the atoms held. Those are the states that were stable in r²SCAN or might become so, and the hybrid hasn't tested any other charge. The valence-band top is the perfect cell's highest level, moved by r²SCAN's step from its k-point to the true top, and the gap of 1.5 eV is DD-RSH-CAM's by our DFT code. DD-RSH-CAM's share of exact exchange falls from 100% at short range to 14% at long range, which is the inverse of the crystal's electronic permittivity, and is half way between at 0.4 Å.", "Its levels in DD-RSH-CAM aren't settled, since at a charge of +1 a carrier has a wide orbital, which in so small a cell gains up to 0.2 eV too much by exchange with itself.", "Counting from the valence-band top, the study from r²SCAN+rVV10's energies, in HSE06's gap of 1.2 eV, has (0/−1) at 1.12 eV. That puts (0/−1) 0.08 eV below HSE06's conduction-band bottom.", "These further numbers aren't settled. By DD-RSH-CAM's own states, at +2, +1, 0, −1 and −2, (+1/0) lies 0.04 eV above the valence-band top, and (0/−1) lies 0.09 eV below the conduction-band bottom. The energy of so spread a hole depends on the cell. At its one k-point, the perfect crystal's highest filled level lies 0.53 eV below the valence-band top, and the hole gains up to 0.22 eV by exchange with itself.", "The remaining notes are on the crystal's structure and ground state.", "At its size, the gap in r²SCAN+rVV10 is typically 20 to 40% too narrow, by our tests, and can be under half the real one."]}, "run_times": {"this_property": ["Our DFT code, r²SCAN DFPT permittivity and Born charges with their ground state (8 atoms, 128 k-points, 128-point k-mesh for the density and further k-points of its own for the field's response): 72 s on 4 vCPUs (Intel Xeon 6975P-C).", "Our DFT code, RPA@r²SCAN dielectric matrix at one q-point with its ground state (8 atoms, 4 k-points, 987 empty bands, 150 eV screening cutoff): 14 s on 16 vCPUs (AMD EPYC).", "Our DFT code, DD-RSH-CAM single point (8 atoms, 98 k-points): 46 s on 16 vCPUs (AMD EPYC).", "Our DFT code, r²SCAN single point, 2 runs (8 atoms): 5 s (72 k-points) and 9 s (243 k-points) on 4 vCPUs (Intel Xeon 6975P-C).", "Our DFT code, r²SCAN single point with band energies, 3 runs (8 atoms): from 6 s (98 k-points, bands at 4 k-points) to 9 s (128 k-points, bands at 78 k-points) on 4 vCPUs, summing to 23 s.", "Our DFT code, HSE06 single point (8 atoms, 98 k-points): 26 s on 16 vCPUs (AMD EPYC).", "Our DFT code, r²SCAN DFPT Γ-point phonons, permittivity and Born charges with their ground state (8 atoms, 128 k-points, 128-point k-mesh for the density and further k-points of its own for the field's response): 24 s on 16 vCPUs (AMD EPYC).", "pydefect, finite-size charge corrections, 20 runs: 2 to 4 s each on 4 vCPUs, summing to 52 s.", "Its runs, timed or not, include those on the perfect crystal, and the semilocal search for the defect's structures."]}}